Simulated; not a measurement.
{"property": "core-level binding energies and their shifts (XPS)", "surface": "bare Ir(111)", "species": "What this step leaves on the surface.", "step": "Dissociative adsorption, on bare Ir(111): WCl₅ dissociates at its bond to Cl", "equation": "WCl₅ → WCl₄* + Cl*", "notation": "A star marks what is bound to the surface.", "molecules": ["WCl₅, tungsten pentachloride"], "structure_from": "r²SCAN+rVV10 in our DFT code relaxed it, after a search with a learned potential. In that functional the step's energy is -3.97 eV, where a negative one is downhill. That doesn't show that the step occurs, and the product may have lower forms.", "series": ["Core levels after a step on several surfaces: WCl₅ dissociates at its bond to Cl, changing the surface", "Core levels after a step on bare Ir(111): MCl₅ dissociates at its bond to Cl, changing the central atom M", "Core levels after a step on bare Ir(111): WCl₅ loses one Cl after another, the first as it arrives from the gas, changing the number of ligands already lost"], "slab": "The slab was cut from the bulk crystal, with 4 atomic layers. The lowest 2 are held at the bulk's places. Here its cell has 64 Ir, W and 5 Cl in all, on 1.02 nm², which makes 0.98 of the added species per nm².", "definition": "A binding energy is the energy that takes one electron out of that atom's core shell, with the other electrons relaxed and the nuclei held, as in the main line of an X-ray photoelectron spectrum (XPS). It counts from the Fermi level. For a shift from a gas, the clean face's work function is added. A shift is this line less the other, so that a positive one is a higher binding energy. Its initial-state part is the change in the depth of the shell's Kohn–Sham level without a hole, and its final-state part is the rest, which is negative where the hole is better screened. Satellites, multiplets and vibrations are left out.", "method": "Plane-wave PAW DFT in VASP 6.6.1, in r²SCAN, RPBE and PBEsol, all on that one structure, with a cutoff of 450 eV, real-space projectors, Gaussian smearing of 0.15 eV, a shifted 3×3 mesh, and the Coulomb kernel cut off across the vacuum. The PAW files are Ir, W_sv_GW and Cl_GW. Each energy is the difference of two self-consistent total energies, with and without the hole (ΔSCF). The hole is spherical and has no spin, and the rest of the core is frozen. The runs are spin-polarised, with a free moment. The electron goes to the Fermi level. Our own classical correction, for a charge and its mirror image with the calculated dipole, takes out the repulsion of the hole's periodic images. Charges are Bader's, from critic2, and count the hole's own. They're only a rough guide to a shift, since a hole makes its atom's basin swell, and the border between two atoms of one element moves easily. So a species' gain of Bader electrons overstates what the hole draws from the slab, most of all where its atom is bonded to the surface. A bond here is a distance within about 0.4 Å of the sum of two covalent radii.", "scale": "The calculation gives only differences, so each functional is made to match one measured line of each element, which no shift depends on: W 4f7/2 at 31.4 eV from the Fermi level in tungsten (as given by the X-Ray Data Booklet); Cl 2p3/2 at 207.39 eV in HCl gas (as given by Beach, 1985); Ir 4f7/2 at 60.8 eV from the Fermi level in iridium (as given by the X-Ray Data Booklet).", "known_errors": "Our lab check was on faces of metals, clean and with atoms or small molecules. r²SCAN missed 19 measured shifts of the substrate's own top atoms by 0.07 eV on average, or 20% of their mean size (RPBE by 0.06 eV and PBEsol by 0.06 eV), and by 0.1 at most, and had the right sign in 15 of the 15 of 0.2 eV or more. It missed 34 binding energies by 0.20 eV on average, or 0.05% (RPBE by 0.26 eV and PBEsol by 0.27 eV), and by 0.7 at most. In a change of those from one species or surface to another it missed by 0.29 eV, or 23% of the changes' mean size. That met our own marks. It had no case like this one, with such a species on this sort of substrate, so these values' errors may be larger. A transition metal's own line in a compound is less sure: r²SCAN missed 6 measured shifts of Ti, Cr, Fe and Co between gases by 0.45 eV on average, or 18% (HSE06 by 0.30 eV). The scale of W is set in a metallic crystal, and carries over to other materials less well. On such scales r²SCAN's binding energies of gases were off from measurements by -0.1 to +0.1 eV for Sn, -1.2 to -0.3 eV for Ti, -1.1 to -0.3 eV for Cr, +0.3 to +0.4 eV for Fe and +0.2 to +0.9 eV for Co (at most 0.3%), and no other element was tested. A distance between such a line and another element's has that error too, and shifts between like compounds should be surer. On the molecules by which we chose the PAW files, r²SCAN's shifts differed on average from those of all-electron PySCF, whose whole core relaxes, by 0.07 eV for W (1%; 4 molecules; 0.03 eV in the final-state part alone) and 0.09 eV for Cl (3%; 7 molecules; 0.03 eV in the final-state part alone). No all-electron calculation has tested the frozen core of Ir. In tests on Al, Cu or Ru, a line moved by 0.02 eV on average and 0.07 at most with the holes twice as far apart, at the same coverage (6 holes, in PBEsol); by 0.01 eV on average and 0.02 at most with a finer k-mesh (6 holes, in PBEsol); by 0.04 eV on average and 0.14 at most with a cutoff of 600 eV and exact projectors (6 holes, in r²SCAN). At the top of a tall species the holes' distance moved one by 0.11 eV. No thicker slab of a metal was tested. No shift of a surface species from a free molecule was checked against measurements, and such a one also has the error of the face's vacuum level. The lines are for this coverage, and include the field of the species in the other cells. In three PBEsol tests outside metals, a quarter of the coverage moved a line by 0.14 to 0.37 eV, or 14 to 27% of the species' change to the vacuum level. A line also depends on its structure: bonds 0.02 Å shorter moved one molecule's Hf 4f by 0.22 eV.", "substrate": {"about": "Its own lines are of a hole in a supercell of 64 atoms of the bulk crystal, at the slab's calculated lattice. The scales' crystals have lattices of their own, so even a pure metal's line can differ a little from the one that sets its scale.", "binding_energy_eV": {"Ir 4f7/2": {"r²SCAN": 60.81, "RPBE": 60.81, "PBEsol": 60.81}}, "clean_face's_work_function_eV": {"r²SCAN": 5.56, "RPBE": 5.35, "PBEsol": 5.64}, "work_function_with_the_species_in_r²SCAN_eV": 5.34}, "lines": [{"line": "W 4f7/2", "atom": "W1", "which_is": "W in Cl4W, bonded to 4 Cl, and to 2 Ir of the surface", "atoms_like_it_with_itself": 1, "bond_lengths_ang": {"Cl": [2.28, 2.4, 2.4, 2.42], "surface Ir": [2.34, 2.77]}, "height_over_the_clean_face's_outermost_heavy_atom_ang": 2.2, "doubt": "The atom has a moment, so its measured line is split by the hole's spin, and this is only about the mean of those parts.", "binding_energy_eV": {"r²SCAN": 32.44, "RPBE": 32.39, "PBEsol": 32.39}, "shifts": [{"from": "free WF6's W bonded to 6 F", "eV": {"r²SCAN": -7.87, "RPBE": -7.44, "PBEsol": -7.15}, "initial-state_part_in_r²SCAN_eV": -3.56, "final-state_part_in_r²SCAN_eV": -4.31}], "in_r²SCAN": {"bader_charge_without_and_with_the_hole_e": [1.76, 1.34], "species'_gain_of_bader_electrons_with_the_hole": 1.2, "moment_without_and_with_the_hole_muB": [0.71, 1.06], "correction_for_the_hole's_images_already_included_eV": 0.0}}, {"line": "Cl 2p3/2", "atom": "Cl2", "which_is": "Cl, bonded to 3 Ir of the surface", "atoms_like_it_with_itself": 1, "bond_lengths_ang": {"surface Ir": [2.43, 2.51, 2.55]}, "height_over_the_clean_face's_outermost_heavy_atom_ang": 1.9, "binding_energy_eV": {"r²SCAN": 198.63, "RPBE": 198.73, "PBEsol": 198.8}, "shifts": [{"from": "free HCl's Cl bonded to H", "eV": {"r²SCAN": -3.2, "RPBE": -3.31, "PBEsol": -2.95}, "initial-state_part_in_r²SCAN_eV": 1.64, "final-state_part_in_r²SCAN_eV": -4.84}], "in_r²SCAN": {"bader_charge_without_and_with_the_hole_e": [-0.35, 0.02], "species'_gain_of_bader_electrons_with_the_hole": 0.7, "correction_for_the_hole's_images_already_included_eV": 0.0}}, {"line": "Cl 2p3/2", "atom": "Cl3", "which_is": "Cl in Cl4W, bonded to W, and to Ir of the surface", "atoms_like_it_with_itself": 3, "bond_lengths_ang": {"W": [2.4], "surface Ir": [2.45]}, "height_over_the_clean_face's_outermost_heavy_atom_ang": 2.5, "binding_energy_eV": {"r²SCAN": 198.55, "RPBE": 198.68, "PBEsol": 198.74}, "shifts": [{"from": "free HCl's Cl bonded to H", "eV": {"r²SCAN": -3.27, "RPBE": -3.36, "PBEsol": -3.0}, "initial-state_part_in_r²SCAN_eV": 1.09, "final-state_part_in_r²SCAN_eV": -4.36}], "in_r²SCAN": {"bader_charge_without_and_with_the_hole_e": [-0.46, 0.0], "species'_gain_of_bader_electrons_with_the_hole": 0.73, "range_of_the_like_atoms'_initial-state_shifts_from_this_one_eV": [-0.08, 0.12], "correction_for_the_hole's_images_already_included_eV": -0.01}}, {"line": "Cl 2p3/2", "atom": "Cl4", "which_is": "Cl in Cl4W, bonded to W", "atoms_like_it_with_itself": 1, "bond_lengths_ang": {"W": [2.28]}, "height_over_the_clean_face's_outermost_heavy_atom_ang": 3.9, "binding_energy_eV": {"r²SCAN": 198.09, "RPBE": 198.24, "PBEsol": 198.29}, "shifts": [{"from": "free HCl's Cl bonded to H", "eV": {"r²SCAN": -3.74, "RPBE": -3.8, "PBEsol": -3.45}, "initial-state_part_in_r²SCAN_eV": 0.23, "final-state_part_in_r²SCAN_eV": -3.97}], "in_r²SCAN": {"bader_charge_without_and_with_the_hole_e": [-0.5, 0.04], "species'_gain_of_bader_electrons_with_the_hole": 0.84, "correction_for_the_hole's_images_already_included_eV": -0.06}}, {"line": "Ir 4f7/2", "atom": "Ir5", "which_is": "surface Ir bonded to 9 Ir, and to Cl and W of the species", "atoms_like_it_with_itself": 1, "bond_lengths_ang": {"Ir": "2.65 to 2.82", "species Cl": [2.45], "species W": [2.77]}, "height_over_the_clean_face's_outermost_heavy_atom_ang": 0.1, "binding_energy_eV": {"r²SCAN": 60.51, "RPBE": 60.52, "PBEsol": 60.54}, "shifts": [{"from": "the substrate's own line", "eV": {"r²SCAN": -0.3, "RPBE": -0.29, "PBEsol": -0.27}, "initial-state_part_in_r²SCAN_eV": -0.33, "final-state_part_in_r²SCAN_eV": 0.03}], "in_r²SCAN": {"bader_charge_without_and_with_the_hole_e": [-0.05, -0.19], "correction_for_the_hole's_images_already_included_eV": 0.0}}, {"line": "Ir 4f7/2", "atom": "Ir6", "which_is": "surface Ir bonded to 9 Ir, and to Cl of the species", "atoms_like_it_with_itself": 5, "bond_lengths_ang": {"Ir": "2.64 to 2.79", "species Cl": [2.43]}, "height_over_the_clean_face's_outermost_heavy_atom_ang": 0.0, "binding_energy_eV": {"r²SCAN": 60.52, "RPBE": 60.53, "PBEsol": 60.54}, "shifts": [{"from": "the substrate's own line", "eV": {"r²SCAN": -0.29, "RPBE": -0.28, "PBEsol": -0.27}, "initial-state_part_in_r²SCAN_eV": -0.31, "final-state_part_in_r²SCAN_eV": 0.02}], "in_r²SCAN": {"bader_charge_without_and_with_the_hole_e": [0.06, -0.1], "range_of_the_like_atoms'_initial-state_shifts_from_this_one_eV": [-0.08, 0.05], "correction_for_the_hole's_images_already_included_eV": 0.0}}, {"line": "Ir 4f7/2", "atom": "Ir7", "which_is": "surface Ir bonded to 9 Ir, and to W of the species", "atoms_like_it_with_itself": 1, "bond_lengths_ang": {"Ir": "2.68 to 2.82", "species W": [2.34]}, "height_over_the_clean_face's_outermost_heavy_atom_ang": 0.1, "binding_energy_eV": {"r²SCAN": 60.77, "RPBE": 60.79, "PBEsol": 60.8}, "shifts": [{"from": "the substrate's own line", "eV": {"r²SCAN": -0.04, "RPBE": -0.02, "PBEsol": 0.0}, "initial-state_part_in_r²SCAN_eV": -0.23, "final-state_part_in_r²SCAN_eV": 0.19}], "in_r²SCAN": {"bader_charge_without_and_with_the_hole_e": [-0.29, -0.43], "correction_for_the_hole's_images_already_included_eV": 0.0}}], "agreement_of_the_functionals": {"shifts_whose_sign_they_agree_on": 6, "shifts_whose_sign_they_disagree_on": 0, "other_shifts_within_0.1_eV_of_zero_in_one_or_more": 1, "their_mean_span": "0.27 eV, or 10% of the shifts' mean size"}, "clean_face's_top_atoms'_binding_energies_in_r²SCAN_eV": ["Ir bonded to 9 Ir, 0.0 Å deep: 60.34", "Ir bonded to 12 Ir, 2.2 Å deep: 60.96"], "structure": {"about": "In Å, with z along the outward normal. The atoms with lines are numbered, and the rest of the species and the slab's nearest atoms follow.", "cell_ang": [[10.844, 0.0, 0.0], [-5.422, 9.391, 0.0], [0.0, 0.0, 21.0]], "atoms": ["W1 0.00 0.00 0.00", "Cl2 -0.48 -4.07 -0.29", "Cl3 2.14 -1.05 0.32", "Cl4 -0.82 -1.29 1.70", "Ir5 0.87 1.58 -2.10", "Ir6 -0.50 -5.58 -2.20", "Ir7 -0.55 -0.86 -2.11", "Cl 1.22 2.04 0.28", "Cl -1.96 1.38 0.30", "Ir -1.90 1.54 -2.14", "Ir 2.26 -0.85 -2.12", "Ir 0.87 -3.20 -2.22", "Ir -1.90 -3.17 -2.21", "Ir -0.51 -7.07 -4.39", "Ir -1.84 -7.87 -2.24", "Ir 2.19 3.88 -2.25", "Ir 0.83 -7.89 -2.24", "Ir -0.51 3.91 -2.24", "Ir -3.25 -0.85 -2.23", "Ir 0.85 -4.74 -4.41", "Ir -1.86 -4.74 -4.41", "Ir -0.50 2.28 -4.35", "Ir 2.23 -5.53 -2.24", "Ir -1.85 -0.05 -4.38", "Ir -0.50 -2.39 -4.41", "Ir 2.21 2.29 -4.41", "Ir 0.85 -0.04 -4.36"]}, "run_times": ["the ground state of a slab in VASP, in PBEsol and then RPBE and then r²SCAN (70 atoms): 8,175 s on 16 vCPUs (AMD EPYC).", "a core hole of a slab in VASP, in PBEsol and then RPBE and then r²SCAN, 7 runs (70 atoms): 3,936 to 7,199 s each on 16 vCPUs (AMD EPYC, Intel Xeon)."]}